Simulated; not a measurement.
{"material": "amorphous P₂Si₂O₉ on GaN", "family": "amorphous insulators on GaN and silicon carbide", "design": {"channel": "GaN", "host": "P", "guest": "Si", "share": 0.5, "nitrogen": 0}, "what": "one periodic stack of amorphous P₂Si₂O₉ and GaN(0001), with two interfaces", "formula": "Ga120H18N120O90P18Si18", "method": "Quenched from the melt with the learned potential PET-MAD, and partly relaxed in r²SCAN with the channel's inner planes held. The barriers use this stack's line-up, HSE06 edges for the channel, and dielectric-dependent PBE0 edges for the vibrating glass. The channel is two mirrored halves, whose backs are capped with hydrogen and face each other across a gap.", "check_against_measurements": {"summary": "Barriers for holes were compared with 18 photoemission values from three groups, mostly of simple oxides on GaN. A change of insulator within one group's values was 0.63 eV off, against 1.03 eV for predicting no change, but among the metal oxides alone it was hardly better than predicting no change. Barriers for electrons failed the same check (1.6 eV off, no better than no change), and oxynitrides, the interface's own dipole and the other properties are unchecked.", "properties": {"barrier for holes": {"bar": "missed, with an error in a change of 0.63 eV, where 0.5 was allowed and predicting no change gives 1.03", "least_change_taken_as_resolved": "0.65 eV"}}, "failed": {"barrier for electrons": "an error in a change of 1.63 eV, against a bar of 0.50 and 1.60 for predicting no change"}}, "known_limit": "Against 12 measured cases on GaN and SiC, ten of this method's conduction edges were within about 0.8 eV, as often high as low. MgO's was about 3 eV too low, and that of an oxide of Al and Ti 1.5 eV too high. So a change in the barrier for electrons between insulators was no better than predicting none.", "caveats": ["By our own rule, a cell is partly crystallised if its cations' strongest Bragg peak is over half a perfect crystal's. Glassy ones have 0.15 to 0.4 of it, and some lie between.", "The hybrid's gaps of these glasses can miss those of real films by about 2 eV either way. Silica's is 9.9 eV against a measured 8.9 (Afanas'ev and Stesmans, 2000), and MgO's barriers on GaN are 2.3 eV for holes and 0.1 for electrons, against a measured 1.2 and 2.8 (Supardan and colleagues, 2019)."], "against_photoemission": "This very pair wasn't compared. In the check's SiO₂ on GaN, the barrier for holes is within 0.1 eV of the median of 2 series of measurements (whose values span 1.2 eV). This design may miss by another amount.", "quench_ps": 13.8, "partly_crystallised": false, "strongest_bragg_peak_of_the_cations": 0.227, "barriers_ev": {"electrons": 4.586, "holes": 1.46}, "r2scan_gap_at_one_k_point_ev": 1.604, "largest_force_left_ev_angstrom": 0.093, "structure_from_learned_potential": {"lattice_angstrom": [[9.567, 5.524, 0.0], [-9.567, 5.524, 0.0], [0.0, 0.0, 49.088]], "sites_fractional": [["Ga", 0.0017, 0.5009, 0.5703], ["Ga", 0.1679, 0.8305, 0.5705], ["Ga", 0.0054, 0.0085, 0.5694], ["Ga", 0.1766, 0.3375, 0.5743], ["Ga", 0.327, 0.6597, 0.5753], ["Ga", 0.3378, 0.1641, 0.5712], ["Ga", 0.5016, 0.4981, 0.5711], ["Ga", 0.6769, 0.8349, 0.5721], ["Ga", 0.5, 0.0, 0.5718], ["Ga", 0.6666, 0.3327, 0.5688], ["Ga", 0.8353, 0.6692, 0.5654], ["Ga", 0.8391, 0.1729, 0.5708], ["N", 0.168, 0.6641, 0.5579], ["N", 0.3337, 0.9968, 0.5575], ["N", 0.1743, 0.1719, 0.559], ["N", 0.3381, 0.5029, 0.559], ["N", 0.502, 0.8293, 0.5622], ["N", 0.4991, 0.3319, 0.5575], ["N", 0.6677, 0.6668, 0.5576], ["N", 0.8353, 0.0046, 0.5581], ["N", 0.6687, 0.1641, 0.5579], ["N", 0.8343, 0.5021, 0.5573], ["N", 0.0021, 0.8374, 0.5581], ["N", 0.0089, 0.3363, 0.5586], ["Ga", 0.1677, 0.6661, 0.5186], ["Ga", 0.3337, 0.0, 0.5184], ["Ga", 0.1688, 0.1691, 0.519], ["Ga", 0.3332, 0.5005, 0.5194], ["Ga", 0.4993, 0.8317, 0.5202], ["Ga", 0.4991, 0.3331, 0.5182], ["Ga", 0.6651, 0.6664, 0.5178], ["Ga", 0.833, 0.0007, 0.5184], ["Ga", 0.6667, 0.1653, 0.5184], ["Ga", 0.8337, 0.4993, 0.5174], ["Ga", 0.0018, 0.835, 0.5178], ["Ga", 0.0021, 0.3336, 0.5189], ["N", 0.0, 0.5, 0.5056], ["N", 0.1667, 0.8333, 0.5056], ["N", 0.0, 0.0, 0.5056], ["N", 0.1667, 0.3333, 0.5056], ["N", 0.3333, 0.6667, 0.5056], ["N", 0.3333, 0.1667, 0.5056], ["N", 0.5, 0.5, 0.5056], ["N", 0.6667, 0.8333, 0.5056], ["N", 0.5, 0.0, 0.5056], ["N", 0.6667, 0.3333, 0.5056], ["N", 0.8333, 0.6667, 0.5056], ["N", 0.8333, 0.1667, 0.5056], ["Ga", 0.0, 0.5, 0.4658], ["Ga", 0.1667, 0.8333, 0.4658], ["Ga", 0.0, 0.0, 0.4658], ["Ga", 0.1667, 0.3333, 0.4658], ["Ga", 0.3333, 0.6667, 0.4658], ["Ga", 0.3333, 0.1667, 0.4658], ["Ga", 0.5, 0.5, 0.4658], ["Ga", 0.6667, 0.8333, 0.4658], ["Ga", 0.5, 0.0, 0.4658], ["Ga", 0.6667, 0.3333, 0.4658], ["Ga", 0.8333, 0.6667, 0.4658], ["Ga", 0.8333, 0.1667, 0.4658], ["N", 0.1667, 0.6667, 0.4527], ["N", 0.3333, 1.0, 0.4527], ["N", 0.1667, 0.1667, 0.4527], ["N", 0.3333, 0.5, 0.4527], ["N", 0.5, 0.8333, 0.4527], ["N", 0.5, 0.3333, 0.4527], ["N", 0.6667, 0.6667, 0.4527], ["N", 0.8333, 1.0, 0.4527], ["N", 0.6667, 0.1667, 0.4527], ["N", 0.8333, 0.5, 0.4527], ["N", 0.0, 0.8333, 0.4527], ["N", 1.0, 0.3333, 0.4527], ["Ga", 0.1667, 0.6667, 0.4129], ["Ga", 0.3333, 1.0, 0.4129], ["Ga", 0.1667, 0.1667, 0.4129], ["Ga", 0.3333, 0.5, 0.4129], ["Ga", 0.5, 0.8333, 0.4129], ["Ga", 0.5, 0.3333, 0.4129], ["Ga", 0.6667, 0.6667, 0.4129], ["Ga", 0.8333, 1.0, 0.4129], ["Ga", 0.6667, 0.1667, 0.4129], ["Ga", 0.8333, 0.5, 0.4129], ["Ga", 0.0, 0.8333, 0.4129], ["Ga", 1.0, 0.3333, 0.4129], ["N", 0.0, 0.5, 0.3998], ["N", 0.1667, 0.8333, 0.3998], ["N", 0.0, 0.0, 0.3998], ["N", 0.1667, 0.3333, 0.3998], ["N", 0.3333, 0.6667, 0.3998], ["N", 0.3333, 0.1667, 0.3998], ["N", 0.5, 0.5, 0.3998], ["N", 0.6667, 0.8333, 0.3998], ["N", 0.5, 0.0, 0.3998], ["N", 0.6667, 0.3333, 0.3998], ["N", 0.8333, 0.6667, 0.3998], ["N", 0.8333, 0.1667, 0.3998], ["Ga", 0.0, 0.5, 0.3599], ["Ga", 0.1667, 0.8333, 0.3599], ["Ga", 0.0, 0.0, 0.3599], ["Ga", 0.1667, 0.3333, 0.3599], ["Ga", 0.3333, 0.6667, 0.3599], ["Ga", 0.3333, 0.1667, 0.3599], ["Ga", 0.5, 0.5, 0.3599], ["Ga", 0.6667, 0.8333, 0.3599], ["Ga", 0.5, 0.0, 0.3599], ["Ga", 0.6667, 0.3333, 0.3599], ["Ga", 0.8333, 0.6667, 0.3599], ["Ga", 0.8333, 0.1667, 0.3599], ["N", 0.1667, 0.6667, 0.3469], ["N", 0.3333, 1.0, 0.3469], ["N", 0.1667, 0.1667, 0.3469], ["N", 0.3333, 0.5, 0.3469], ["N", 0.5, 0.8333, 0.3469], ["N", 0.5, 0.3333, 0.3469], ["N", 0.6667, 0.6667, 0.3469], ["N", 0.8333, 1.0, 0.3469], ["N", 0.6667, 0.1667, 0.3469], ["N", 0.8333, 0.5, 0.3469], ["N", 0.0, 0.8333, 0.3469], ["N", 1.0, 0.3333, 0.3469], ["H", 0.3333, 1.0, 0.3261], ["H", 0.1667, 0.1667, 0.3261], ["H", 0.3333, 0.5, 0.3261], ["H", 0.5, 0.8333, 0.3261], ["H", 0.6667, 0.6667, 0.3261], ["H", 0.6667, 0.1667, 0.3261], ["H", 0.8333, 0.5, 0.3261], ["H", 0.0, 0.8333, 0.3261], ["H", 1.0, 0.3333, 0.3261], ["Ga", 0.9933, 0.4933, 0.9983], ["Ga", 0.1802, 0.8468, 0.9953], ["Ga", 0.0031, 0.0011, 0.9994], ["Ga", 0.1668, 0.3299, 0.0001], ["Ga", 0.3346, 0.666, 0.0056], ["Ga", 0.3342, 0.1707, 0.0009], ["Ga", 0.504, 0.5015, 0.0005], ["Ga", 0.67, 0.83, 0.9985], ["Ga", 0.5052, 0.0006, 0.0008], ["Ga", 0.663, 0.3327, 0.002], ["Ga", 0.8358, 0.6674, 0.0007], ["Ga", 0.8362, 0.1669, 0.9993], ["N", 0.1643, 0.6671, 0.0093], ["N", 0.3396, 0.0042, 0.0131], ["N", 0.1663, 0.1664, 0.015], ["N", 0.3332, 0.4987, 0.013], ["N", 0.503, 0.8312, 0.0134], ["N", 0.4999, 0.3353, 0.0144], ["N", 0.6699, 0.6679, 0.0148], ["N", 0.8334, 0.0001, 0.0119], ["N", 0.671, 0.1681, 0.013], ["N", 0.8337, 0.4979, 0.013], ["N", 0.0087, 0.8342, 0.0113], ["N", 0.0011, 0.3344, 0.0125], ["Ga", 0.1644, 0.6673, 0.0522], ["Ga", 0.3335, 0.0005, 0.0525], ["Ga", 0.1664, 0.1663, 0.0534], ["Ga", 0.3334, 0.498, 0.0533], ["Ga", 0.5025, 0.8343, 0.0534], ["Ga", 0.4994, 0.3334, 0.0534], ["Ga", 0.6671, 0.6671, 0.0532], ["Ga", 0.8337, 0.9999, 0.0521], ["Ga", 0.6677, 0.1669, 0.0529], ["Ga", 0.8333, 0.5, 0.0528], ["Ga", 0.0019, 0.8342, 0.0517], ["Ga", 0.0002, 0.3332, 0.0524], ["N", 0.0, 0.5, 0.0659], ["N", 0.1667, 0.8333, 0.0659], ["N", 0.0, 0.0, 0.0659], ["N", 0.1667, 0.3333, 0.0659], ["N", 0.3333, 0.6667, 0.0659], ["N", 0.3333, 0.1667, 0.0659], ["N", 0.5, 0.5, 0.0659], ["N", 0.6667, 0.8333, 0.0659], ["N", 0.5, 0.0, 0.0659], ["N", 0.6667, 0.3333, 0.0659], ["N", 0.8333, 0.6667, 0.0659], ["N", 0.8333, 0.1667, 0.0659], ["Ga", 0.0, 0.5, 0.1058], ["Ga", 0.1667, 0.8333, 0.1058], ["Ga", 0.0, 0.0, 0.1058], ["Ga", 0.1667, 0.3333, 0.1058], ["Ga", 0.3333, 0.6667, 0.1058], ["Ga", 0.3333, 0.1667, 0.1058], ["Ga", 0.5, 0.5, 0.1058], ["Ga", 0.6667, 0.8333, 0.1058], ["Ga", 0.5, 0.0, 0.1058], ["Ga", 0.6667, 0.3333, 0.1058], ["Ga", 0.8333, 0.6667, 0.1058], ["Ga", 0.8333, 0.1667, 0.1058], ["N", 0.1667, 0.6667, 0.1189], ["N", 0.3333, 1.0, 0.1189], ["N", 0.1667, 0.1667, 0.1189], ["N", 0.3333, 0.5, 0.1189], ["N", 0.5, 0.8333, 0.1189], ["N", 0.5, 0.3333, 0.1189], ["N", 0.6667, 0.6667, 0.1189], ["N", 0.8333, 1.0, 0.1189], ["N", 0.6667, 0.1667, 0.1189], ["N", 0.8333, 0.5, 0.1189], ["N", 0.0, 0.8333, 0.1189], ["N", 1.0, 0.3333, 0.1189], ["Ga", 0.1667, 0.6667, 0.1587], ["Ga", 0.3333, 1.0, 0.1587], ["Ga", 0.1667, 0.1667, 0.1587], ["Ga", 0.3333, 0.5, 0.1587], ["Ga", 0.5, 0.8333, 0.1587], ["Ga", 0.5, 0.3333, 0.1587], ["Ga", 0.6667, 0.6667, 0.1587], ["Ga", 0.8333, 1.0, 0.1587], ["Ga", 0.6667, 0.1667, 0.1587], ["Ga", 0.8333, 0.5, 0.1587], ["Ga", 0.0, 0.8333, 0.1587], ["Ga", 1.0, 0.3333, 0.1587], ["N", 0.0, 0.5, 0.1718], ["N", 0.1667, 0.8333, 0.1718], ["N", 0.0, 0.0, 0.1718], ["N", 0.1667, 0.3333, 0.1718], ["N", 0.3333, 0.6667, 0.1718], ["N", 0.3333, 0.1667, 0.1718], ["N", 0.5, 0.5, 0.1718], ["N", 0.6667, 0.8333, 0.1718], ["N", 0.5, 0.0, 0.1718], ["N", 0.6667, 0.3333, 0.1718], ["N", 0.8333, 0.6667, 0.1718], ["N", 0.8333, 0.1667, 0.1718], ["Ga", 0.0, 0.5, 0.2116], ["Ga", 0.1667, 0.8333, 0.2116], ["Ga", 0.0, 0.0, 0.2116], ["Ga", 0.1667, 0.3333, 0.2116], ["Ga", 0.3333, 0.6667, 0.2116], ["Ga", 0.3333, 0.1667, 0.2116], ["Ga", 0.5, 0.5, 0.2116], ["Ga", 0.6667, 0.8333, 0.2116], ["Ga", 0.5, 0.0, 0.2116], ["Ga", 0.6667, 0.3333, 0.2116], ["Ga", 0.8333, 0.6667, 0.2116], ["Ga", 0.8333, 0.1667, 0.2116], ["N", 0.1667, 0.6667, 0.2247], ["N", 0.3333, 1.0, 0.2247], ["N", 0.1667, 0.1667, 0.2247], ["N", 0.3333, 0.5, 0.2247], ["N", 0.5, 0.8333, 0.2247], ["N", 0.5, 0.3333, 0.2247], ["N", 0.6667, 0.6667, 0.2247], ["N", 0.8333, 1.0, 0.2247], ["N", 0.6667, 0.1667, 0.2247], ["N", 0.8333, 0.5, 0.2247], ["N", 0.0, 0.8333, 0.2247], ["N", 1.0, 0.3333, 0.2247], ["H", 0.3333, 1.0, 0.2455], ["H", 0.1667, 0.1667, 0.2455], ["H", 0.3333, 0.5, 0.2455], ["H", 0.5, 0.8333, 0.2455], ["H", 0.6667, 0.6667, 0.2455], ["H", 0.6667, 0.1667, 0.2455], ["H", 0.8333, 0.5, 0.2455], ["H", 0.0, 0.8333, 0.2455], ["H", 1.0, 0.3333, 0.2455], ["O", 0.3314, 0.5293, 0.8596], ["O", 0.3045, 0.374, 0.6982], ["O", 0.7864, 0.5252, 0.8905], ["O", 0.5613, 0.8501, 0.781], ["Si", 0.6524, 0.3101, 0.6362], ["P", 0.334, 0.6362, 0.7475], ["O", 0.337, 0.8268, 0.7943], ["O", 0.9388, 0.448, 0.9604], ["Si", 0.1118, 0.8213, 0.6354], ["O", 0.9404, 0.5458, 0.7469], ["O", 0.003, 0.0259, 0.6069], ["Si", 0.9024, 0.8648, 0.6809], ["O", 0.3071, 0.2261, 0.8755], ["O", 0.0738, 0.4715, 0.8721], ["O", 0.0664, 0.6831, 0.6558], ["O", 0.2224, 0.5804, 0.7703], ["Si", 0.8343, 0.8188, 0.7721], ["P", 0.9103, 0.34, 0.6245], ["P", 0.0722, 0.1061, 0.7747], ["Si", 0.2196, 0.5827, 0.8571], ["O", 0.9657, 0.9938, 0.7024], ["O", 0.4645, 0.6947, 0.8998], ["O", 0.6078, 0.3007, 0.9653], ["O", 0.3146, 0.1849, 0.9646], ["O", 0.388, 0.7914, 0.7425], ["O", 0.7695, 0.0584, 0.7196], ["O", 0.0682, 0.8863, 0.6676], ["O", 0.4718, 0.1165, 0.9288], ["Si", 0.6722, 0.6569, 0.9541], ["P", 0.344, 0.1148, 0.7674], ["O", 0.9535, 0.9611, 0.7872], ["O", 0.1553, 0.792, 0.6059], ["O", 0.2731, 0.5288, 0.6615], ["O", 0.905, 0.7243, 0.7671], ["O", 0.2801, 0.9488, 0.6435], ["O", 0.4592, 0.6189, 0.7576], ["O", 0.1416, 0.7551, 0.7057], ["P", 0.6614, 0.5184, 0.9013], ["O", 0.5981, 0.0537, 0.7602], ["O", 0.5894, 0.1564, 0.7135], ["O", 0.8661, 0.2049, 0.6084], ["O", 0.6859, 0.7196, 0.7875], ["O", 0.8781, 0.9294, 0.6511], ["O", 0.6902, 0.4129, 0.7291], ["P", 0.3516, 0.2903, 0.6791], ["O", 0.567, 0.3665, 0.9178], ["Si", 0.5432, 0.2709, 0.7205], ["P", 0.9131, 0.593, 0.7762], ["P", 0.5982, 0.7549, 0.6733], ["O", 0.2132, 0.3571, 0.6112], ["O", 0.5453, 0.9396, 0.8798], ["O", 0.6798, 0.8027, 0.9622], ["O", 0.6646, 0.4528, 0.6472], ["O", 0.3925, 0.1718, 0.7943], ["Si", 0.2112, 0.4768, 0.6302], ["O", 0.9994, 0.1242, 0.7484], ["O", 0.2656, 0.5541, 0.7213], ["O", 0.314, 0.4154, 0.9068], ["O", 0.9472, 0.7894, 0.6224], ["Si", 0.2085, 0.6714, 0.7966], ["O", 0.7981, 0.8639, 0.7438], ["O", 0.3405, 0.1329, 0.6083], ["O", 0.673, 0.6333, 0.9209], ["O", 0.519, 0.9772, 0.9646], ["P", 0.4294, 0.8135, 0.8922], ["O", 0.6427, 0.3023, 0.6043], ["O", 0.8057, 0.6465, 0.9645], ["P", 0.8927, 0.8948, 0.6217], ["O", 0.5237, 0.5274, 0.9642], ["P", 0.2284, 0.2581, 0.8951], ["Si", 0.8814, 0.0106, 0.7275], ["O", 0.9731, 0.3343, 0.9191], ["O", 0.448, 0.6239, 0.8099], ["O", 0.738, 0.2841, 0.9267], ["O", 0.2712, 0.6134, 0.611], ["O", 0.8943, 0.7103, 0.6909], ["O", 0.0441, 0.3905, 0.6408], ["O", 0.4869, 0.6492, 0.6943], ["Si", 0.17, 0.1724, 0.9539], ["O", 0.8389, 0.1873, 0.9607], ["O", 0.472, 0.9975, 0.609], ["O", 0.3501, 0.9843, 0.7581], ["O", 0.1875, 0.6038, 0.8262], ["O", 0.2474, 0.8864, 0.9594], ["O", 0.4213, 0.2246, 0.743], ["Si", 0.9948, 0.3193, 0.8863], ["O", 0.1592, 0.3083, 0.9634], ["O", 0.8171, 0.2892, 0.7423], ["O", 0.1815, 0.0677, 0.7612], ["O", 0.6035, 0.6564, 0.6506], ["P", 0.7778, 0.0528, 0.8625], ["O", 0.0603, 0.6624, 0.7895], ["Si", 0.3255, 0.5276, 0.6919], ["O", 0.7536, 0.8281, 0.6063], ["P", 0.5375, 0.705, 0.7875], ["O", 0.5531, 0.5174, 0.8803], ["O", 0.7293, 0.0377, 0.8345], ["O", 0.4886, 0.3111, 0.6932], ["P", 0.8768, 0.3149, 0.9435], ["O", 0.2946, 0.7346, 0.8736], ["O", 0.7947, 0.3101, 0.6456], ["P", 0.0484, 0.745, 0.6839], ["Si", 0.5547, 0.503, 0.6387], ["O", 0.7949, 0.4846, 0.7908], ["O", 0.8152, 0.9701, 0.8799], ["O", 0.898, 0.4464, 0.6997], ["P", 0.8398, 0.4243, 0.7272], ["O", 0.935, 0.4616, 0.6057], ["O", 0.3748, 0.8469, 0.9188], ["O", 0.5693, 0.8606, 0.6626], ["O", 0.5348, 0.5075, 0.607], ["P", 0.5905, 0.2642, 0.9358], ["Si", 0.4494, 0.9117, 0.7687], ["Si", 0.6907, 0.1309, 0.7342], ["O", 0.1292, 0.2237, 0.7931], ["P", 0.3986, 0.0588, 0.6261], ["O", 0.843, 0.2113, 0.8728], ["Si", 0.4203, 0.5407, 0.8863], ["Si", 0.3963, 0.9543, 0.9443], ["O", 0.4093, 0.3873, 0.6533], ["O", 0.7328, 0.7995, 0.6897], ["O", 0.0926, 0.2505, 0.8826], ["O", 0.1728, 0.1651, 0.9206], ["O", 0.2431, 0.1491, 0.6731], ["O", 0.0343, 0.0286, 0.9633], ["O", 0.5097, 0.1674, 0.6464]]}, "structure_after_r2scan": {"lattice_angstrom": [[9.567, 5.524, 0.0], [-9.567, 5.524, 0.0], [0.0, 0.0, 49.088]], "sites_fractional": [["Ga", 0.9996, 0.5009, 0.5712], ["Ga", 0.1652, 0.8304, 0.5712], ["Ga", 0.0034, 0.0078, 0.5694], ["Ga", 0.1748, 0.3377, 0.5746], ["Ga", 0.324, 0.6587, 0.5753], ["Ga", 0.3358, 0.1641, 0.5716], ["Ga", 0.5012, 0.4987, 0.5719], ["Ga", 0.6728, 0.836, 0.5717], ["Ga", 0.4973, 0.9998, 0.5722], ["Ga", 0.6652, 0.3321, 0.5695], ["Ga", 0.8361, 0.6705, 0.567], ["Ga", 0.8375, 0.1716, 0.5709], ["N", 0.1656, 0.6646, 0.5582], ["N", 0.3311, 0.9965, 0.5578], ["N", 0.1726, 0.1722, 0.5592], ["N", 0.3376, 0.5029, 0.5593], ["N", 0.4984, 0.8292, 0.5619], ["N", 0.4981, 0.3322, 0.5579], ["N", 0.6678, 0.6677, 0.5583], ["N", 0.8339, 0.0044, 0.5577], ["N", 0.6669, 0.1634, 0.5581], ["N", 0.8326, 0.5022, 0.5579], ["N", 0.0006, 0.8381, 0.5578], ["N", 0.0072, 0.3369, 0.5589], ["Ga", 0.1672, 0.6662, 0.5189], ["Ga", 0.3331, 0.9998, 0.5186], ["Ga", 0.1686, 0.1692, 0.5191], ["Ga", 0.3333, 0.5005, 0.5197], ["Ga", 0.4987, 0.8319, 0.5202], ["Ga", 0.4989, 0.3332, 0.5186], ["Ga", 0.6655, 0.6664, 0.5183], ["Ga", 0.8329, 0.0008, 0.5183], ["Ga", 0.6664, 0.1652, 0.5186], ["Ga", 0.8335, 0.4997, 0.5179], ["Ga", 0.0012, 0.8347, 0.518], ["Ga", 0.0021, 0.3339, 0.5192], ["N", 0.0, 0.5, 0.5056], ["N", 0.1667, 0.8333, 0.5056], ["N", 0.0, 0.0, 0.5056], ["N", 0.1667, 0.3333, 0.5056], ["N", 0.3333, 0.6667, 0.5056], ["N", 0.3333, 0.1667, 0.5056], ["N", 0.5, 0.5, 0.5056], ["N", 0.6667, 0.8333, 0.5056], ["N", 0.5, 0.0, 0.5056], ["N", 0.6667, 0.3333, 0.5056], ["N", 0.8333, 0.6667, 0.5056], ["N", 0.8333, 0.1667, 0.5056], ["Ga", 0.0, 0.5, 0.4658], ["Ga", 0.1667, 0.8333, 0.4658], ["Ga", 0.0, 0.0, 0.4658], ["Ga", 0.1667, 0.3333, 0.4658], ["Ga", 0.3333, 0.6667, 0.4658], ["Ga", 0.3333, 0.1667, 0.4658], ["Ga", 0.5, 0.5, 0.4658], ["Ga", 0.6667, 0.8333, 0.4658], ["Ga", 0.5, 0.0, 0.4658], ["Ga", 0.6667, 0.3333, 0.4658], ["Ga", 0.8333, 0.6667, 0.4658], ["Ga", 0.8333, 0.1667, 0.4658], ["N", 0.1667, 0.6667, 0.4527], ["N", 0.3333, 1.0, 0.4527], ["N", 0.1667, 0.1667, 0.4527], ["N", 0.3333, 0.5, 0.4527], ["N", 0.5, 0.8333, 0.4527], ["N", 0.5, 0.3333, 0.4527], ["N", 0.6667, 0.6667, 0.4527], ["N", 0.8333, 1.0, 0.4527], ["N", 0.6667, 0.1667, 0.4527], ["N", 0.8333, 0.5, 0.4527], ["N", 0.0, 0.8333, 0.4527], ["N", 1.0, 0.3333, 0.4527], ["Ga", 0.1667, 0.6667, 0.4129], ["Ga", 0.3333, 1.0, 0.4129], ["Ga", 0.1667, 0.1667, 0.4129], ["Ga", 0.3333, 0.5, 0.4129], ["Ga", 0.5, 0.8333, 0.4129], ["Ga", 0.5, 0.3333, 0.4129], ["Ga", 0.6667, 0.6667, 0.4129], ["Ga", 0.8333, 1.0, 0.4129], ["Ga", 0.6667, 0.1667, 0.4129], ["Ga", 0.8333, 0.5, 0.4129], ["Ga", 0.0, 0.8333, 0.4129], ["Ga", 1.0, 0.3333, 0.4129], ["N", 0.0, 0.5, 0.3998], ["N", 0.1667, 0.8333, 0.3998], ["N", 0.0, 0.0, 0.3998], ["N", 0.1667, 0.3333, 0.3998], ["N", 0.3333, 0.6667, 0.3998], ["N", 0.3333, 0.1667, 0.3998], ["N", 0.5, 0.5, 0.3998], ["N", 0.6667, 0.8333, 0.3998], ["N", 0.5, 0.0, 0.3998], ["N", 0.6667, 0.3333, 0.3998], ["N", 0.8333, 0.6667, 0.3998], ["N", 0.8333, 0.1667, 0.3998], ["Ga", 0.0, 0.5, 0.3599], ["Ga", 0.1667, 0.8333, 0.3599], ["Ga", 0.0, 0.0, 0.3599], ["Ga", 0.1667, 0.3333, 0.3599], ["Ga", 0.3333, 0.6667, 0.3599], ["Ga", 0.3333, 0.1667, 0.3599], ["Ga", 0.5, 0.5, 0.3599], ["Ga", 0.6667, 0.8333, 0.3599], ["Ga", 0.5, 0.0, 0.3599], ["Ga", 0.6667, 0.3333, 0.3599], ["Ga", 0.8333, 0.6667, 0.3599], ["Ga", 0.8333, 0.1667, 0.3599], ["N", 0.1667, 0.6667, 0.3469], ["N", 0.3333, 1.0, 0.3469], ["N", 0.1667, 0.1667, 0.3469], ["N", 0.3333, 0.5, 0.3469], ["N", 0.5, 0.8333, 0.3469], ["N", 0.5, 0.3333, 0.3469], ["N", 0.6667, 0.6667, 0.3469], ["N", 0.8333, 1.0, 0.3469], ["N", 0.6667, 0.1667, 0.3469], ["N", 0.8333, 0.5, 0.3469], ["N", 0.0, 0.8333, 0.3469], ["N", 1.0, 0.3333, 0.3469], ["H", 0.3333, 1.0, 0.3261], ["H", 0.1667, 0.1667, 0.3261], ["H", 0.3333, 0.5, 0.3261], ["H", 0.5, 0.8333, 0.3261], ["H", 0.6667, 0.6667, 0.3261], ["H", 0.6667, 0.1667, 0.3261], ["H", 0.8333, 0.5, 0.3261], ["H", 0.0, 0.8333, 0.3261], ["H", 1.0, 0.3333, 0.3261], ["Ga", 0.9907, 0.4912, 0.9981], ["Ga", 0.1777, 0.8453, 0.9954], ["Ga", 0.0011, 0.9996, 0.9998], ["Ga", 0.1648, 0.3285, 0.0], ["Ga", 0.3336, 0.6657, 0.0052], ["Ga", 0.3321, 0.1698, 0.0005], ["Ga", 0.5026, 0.5009, 0.0004], ["Ga", 0.6681, 0.8287, 0.9983], ["Ga", 0.5028, 0.9994, 0.0006], ["Ga", 0.6606, 0.3311, 0.0017], ["Ga", 0.8337, 0.6665, 0.0005], ["Ga", 0.8342, 0.1656, 0.9992], ["N", 0.1624, 0.6653, 0.0093], ["N", 0.3378, 0.0034, 0.013], ["N", 0.1651, 0.1657, 0.0151], ["N", 0.3316, 0.498, 0.0129], ["N", 0.5019, 0.8307, 0.0133], ["N", 0.4981, 0.3343, 0.0143], ["N", 0.6685, 0.6673, 0.0148], ["N", 0.8314, 0.9989, 0.012], ["N", 0.6691, 0.1668, 0.013], ["N", 0.8317, 0.4966, 0.0128], ["N", 0.0067, 0.8328, 0.0115], ["N", 0.9993, 0.3331, 0.0125], ["Ga", 0.164, 0.667, 0.0521], ["Ga", 0.3334, 0.0007, 0.0524], ["Ga", 0.1665, 0.1663, 0.0534], ["Ga", 0.3332, 0.498, 0.0531], ["Ga", 0.5024, 0.8343, 0.0532], ["Ga", 0.4991, 0.3333, 0.0533], ["Ga", 0.667, 0.6671, 0.0532], ["Ga", 0.8332, 0.9998, 0.0521], ["Ga", 0.6674, 0.1667, 0.0527], ["Ga", 0.8329, 0.4998, 0.0526], ["Ga", 0.0015, 0.8338, 0.0517], ["Ga", 0.9998, 0.333, 0.0524], ["N", 0.0, 0.5, 0.0659], ["N", 0.1667, 0.8333, 0.0659], ["N", 0.0, 0.0, 0.0659], ["N", 0.1667, 0.3333, 0.0659], ["N", 0.3333, 0.6667, 0.0659], ["N", 0.3333, 0.1667, 0.0659], ["N", 0.5, 0.5, 0.0659], ["N", 0.6667, 0.8333, 0.0659], ["N", 0.5, 0.0, 0.0659], ["N", 0.6667, 0.3333, 0.0659], ["N", 0.8333, 0.6667, 0.0659], ["N", 0.8333, 0.1667, 0.0659], ["Ga", 0.0, 0.5, 0.1058], ["Ga", 0.1667, 0.8333, 0.1058], ["Ga", 0.0, 0.0, 0.1058], ["Ga", 0.1667, 0.3333, 0.1058], ["Ga", 0.3333, 0.6667, 0.1058], ["Ga", 0.3333, 0.1667, 0.1058], ["Ga", 0.5, 0.5, 0.1058], ["Ga", 0.6667, 0.8333, 0.1058], ["Ga", 0.5, 0.0, 0.1058], ["Ga", 0.6667, 0.3333, 0.1058], ["Ga", 0.8333, 0.6667, 0.1058], ["Ga", 0.8333, 0.1667, 0.1058], ["N", 0.1667, 0.6667, 0.1189], ["N", 0.3333, 1.0, 0.1189], ["N", 0.1667, 0.1667, 0.1189], ["N", 0.3333, 0.5, 0.1189], ["N", 0.5, 0.8333, 0.1189], ["N", 0.5, 0.3333, 0.1189], ["N", 0.6667, 0.6667, 0.1189], ["N", 0.8333, 1.0, 0.1189], ["N", 0.6667, 0.1667, 0.1189], ["N", 0.8333, 0.5, 0.1189], ["N", 0.0, 0.8333, 0.1189], ["N", 1.0, 0.3333, 0.1189], ["Ga", 0.1667, 0.6667, 0.1587], ["Ga", 0.3333, 1.0, 0.1587], ["Ga", 0.1667, 0.1667, 0.1587], ["Ga", 0.3333, 0.5, 0.1587], ["Ga", 0.5, 0.8333, 0.1587], ["Ga", 0.5, 0.3333, 0.1587], ["Ga", 0.6667, 0.6667, 0.1587], ["Ga", 0.8333, 1.0, 0.1587], ["Ga", 0.6667, 0.1667, 0.1587], ["Ga", 0.8333, 0.5, 0.1587], ["Ga", 0.0, 0.8333, 0.1587], ["Ga", 1.0, 0.3333, 0.1587], ["N", 0.0, 0.5, 0.1718], ["N", 0.1667, 0.8333, 0.1718], ["N", 0.0, 0.0, 0.1718], ["N", 0.1667, 0.3333, 0.1718], ["N", 0.3333, 0.6667, 0.1718], ["N", 0.3333, 0.1667, 0.1718], ["N", 0.5, 0.5, 0.1718], ["N", 0.6667, 0.8333, 0.1718], ["N", 0.5, 0.0, 0.1718], ["N", 0.6667, 0.3333, 0.1718], ["N", 0.8333, 0.6667, 0.1718], ["N", 0.8333, 0.1667, 0.1718], ["Ga", 0.0, 0.5, 0.2116], ["Ga", 0.1667, 0.8333, 0.2116], ["Ga", 0.0, 0.0, 0.2116], ["Ga", 0.1667, 0.3333, 0.2116], ["Ga", 0.3333, 0.6667, 0.2116], ["Ga", 0.3333, 0.1667, 0.2116], ["Ga", 0.5, 0.5, 0.2116], ["Ga", 0.6667, 0.8333, 0.2116], ["Ga", 0.5, 0.0, 0.2116], ["Ga", 0.6667, 0.3333, 0.2116], ["Ga", 0.8333, 0.6667, 0.2116], ["Ga", 0.8333, 0.1667, 0.2116], ["N", 0.1667, 0.6667, 0.2247], ["N", 0.3333, 1.0, 0.2247], ["N", 0.1667, 0.1667, 0.2247], ["N", 0.3333, 0.5, 0.2247], ["N", 0.5, 0.8333, 0.2247], ["N", 0.5, 0.3333, 0.2247], ["N", 0.6667, 0.6667, 0.2247], ["N", 0.8333, 1.0, 0.2247], ["N", 0.6667, 0.1667, 0.2247], ["N", 0.8333, 0.5, 0.2247], ["N", 0.0, 0.8333, 0.2247], ["N", 1.0, 0.3333, 0.2247], ["H", 0.3333, 1.0, 0.2455], ["H", 0.1667, 0.1667, 0.2455], ["H", 0.3333, 0.5, 0.2455], ["H", 0.5, 0.8333, 0.2455], ["H", 0.6667, 0.6667, 0.2455], ["H", 0.6667, 0.1667, 0.2455], ["H", 0.8333, 0.5, 0.2455], ["H", 0.0, 0.8333, 0.2455], ["H", 1.0, 0.3333, 0.2455], ["O", 0.3173, 0.5205, 0.8589], ["O", 0.2859, 0.3747, 0.6984], ["O", 0.7704, 0.514, 0.8885], ["O", 0.5524, 0.8595, 0.7804], ["Si", 0.6381, 0.2943, 0.6364], ["P", 0.3214, 0.6468, 0.7474], ["O", 0.3304, 0.833, 0.7958], ["O", 0.9328, 0.4417, 0.9602], ["Si", 0.0856, 0.817, 0.6358], ["O", 0.9303, 0.5496, 0.7508], ["O", 0.9944, 0.0223, 0.6067], ["Si", 0.8859, 0.879, 0.6809], ["O", 0.2929, 0.2152, 0.8757], ["O", 0.0585, 0.459, 0.8714], ["O", 0.0383, 0.6812, 0.657], ["O", 0.2095, 0.5899, 0.7701], ["Si", 0.822, 0.8246, 0.7728], ["P", 0.8993, 0.3304, 0.6247], ["P", 0.0569, 0.1125, 0.7763], ["Si", 0.2047, 0.5734, 0.8568], ["O", 0.9527, 0.0082, 0.7023], ["O", 0.4496, 0.6829, 0.8999], ["O", 0.5967, 0.2869, 0.9657], ["O", 0.3075, 0.1806, 0.9643], ["O", 0.3746, 0.8022, 0.7429], ["O", 0.7541, 0.0641, 0.7217], ["O", 0.0505, 0.8917, 0.6668], ["O", 0.4648, 0.11, 0.9284], ["Si", 0.6686, 0.6538, 0.9535], ["P", 0.3297, 0.1223, 0.7693], ["O", 0.938, 0.9667, 0.7882], ["O", 0.1193, 0.7796, 0.606], ["O", 0.2622, 0.5312, 0.6613], ["O", 0.891, 0.7282, 0.769], ["O", 0.259, 0.9386, 0.6428], ["O", 0.446, 0.6279, 0.7571], ["O", 0.1167, 0.7625, 0.7067], ["P", 0.6496, 0.5104, 0.9007], ["O", 0.584, 0.0657, 0.762], ["O", 0.58, 0.1705, 0.7153], ["O", 0.8597, 0.1967, 0.6086], ["O", 0.6713, 0.7248, 0.7871], ["O", 0.8674, 0.9437, 0.6507], ["O", 0.6783, 0.4217, 0.7344], ["P", 0.3472, 0.2964, 0.6813], ["O", 0.5593, 0.3623, 0.9188], ["Si", 0.5335, 0.2838, 0.7234], ["P", 0.9065, 0.6035, 0.7796], ["P", 0.5831, 0.7495, 0.672], ["O", 0.2063, 0.3569, 0.6116], ["O", 0.5314, 0.9272, 0.8791], ["O", 0.6738, 0.798, 0.9621], ["O", 0.652, 0.4372, 0.6475], ["O", 0.3816, 0.1814, 0.7959], ["Si", 0.2004, 0.4756, 0.6304], ["O", 0.9869, 0.1315, 0.7496], ["O", 0.255, 0.5651, 0.7208], ["O", 0.2946, 0.405, 0.9062], ["O", 0.9159, 0.7826, 0.6231], ["Si", 0.1999, 0.6786, 0.7975], ["O", 0.7927, 0.8699, 0.7437], ["O", 0.3283, 0.1282, 0.6087], ["O", 0.67, 0.6284, 0.9204], ["O", 0.5103, 0.9699, 0.9644], ["P", 0.4159, 0.8024, 0.892], ["O", 0.6278, 0.2854, 0.6044], ["O", 0.8029, 0.6458, 0.9644], ["P", 0.8752, 0.8985, 0.6218], ["O", 0.5217, 0.5233, 0.9641], ["P", 0.2121, 0.2473, 0.8946], ["Si", 0.87, 0.0197, 0.7284], ["O", 0.9641, 0.3263, 0.9186], ["O", 0.4341, 0.6327, 0.8093], ["O", 0.7307, 0.2794, 0.9269], ["O", 0.2538, 0.6089, 0.6103], ["O", 0.8737, 0.7242, 0.6914], ["O", 0.0333, 0.3848, 0.6413], ["O", 0.4762, 0.6464, 0.6938], ["Si", 0.1621, 0.1669, 0.9536], ["O", 0.8326, 0.182, 0.9606], ["O", 0.4497, 0.9829, 0.6089], ["O", 0.3344, 0.9907, 0.7603], ["O", 0.1754, 0.6007, 0.8262], ["O", 0.2409, 0.8827, 0.9595], ["O", 0.4052, 0.2303, 0.7445], ["Si", 0.9781, 0.3058, 0.8853], ["O", 0.1524, 0.303, 0.9635], ["O", 0.8073, 0.2965, 0.7443], ["O", 0.1675, 0.0749, 0.7634], ["O", 0.6104, 0.65, 0.6529], ["P", 0.758, 0.0319, 0.8655], ["O", 0.057, 0.6817, 0.7914], ["Si", 0.3125, 0.5305, 0.6921], ["O", 0.7347, 0.8422, 0.6075], ["P", 0.5248, 0.7133, 0.7871], ["O", 0.5362, 0.5065, 0.881], ["O", 0.7209, 0.007, 0.8368], ["O", 0.4879, 0.3359, 0.6963], ["P", 0.8701, 0.3089, 0.9431], ["O", 0.2781, 0.7225, 0.8745], ["O", 0.7814, 0.2951, 0.6457], ["P", 0.0251, 0.7508, 0.6845], ["Si", 0.5487, 0.4965, 0.6398], ["O", 0.7961, 0.499, 0.7963], ["O", 0.7937, 0.9594, 0.8859], ["O", 0.8796, 0.4595, 0.7027], ["P", 0.8273, 0.4335, 0.7306], ["O", 0.9206, 0.4504, 0.6059], ["O", 0.3664, 0.8381, 0.9191], ["O", 0.5383, 0.8354, 0.6576], ["O", 0.5297, 0.5065, 0.6081], ["P", 0.5828, 0.2579, 0.9358], ["Si", 0.4371, 0.9202, 0.7698], ["Si", 0.6785, 0.1402, 0.736], ["O", 0.1103, 0.2291, 0.7949], ["P", 0.3811, 0.0482, 0.6262], ["O", 0.8243, 0.1956, 0.8731], ["Si", 0.4033, 0.5297, 0.8859], ["Si", 0.3888, 0.9481, 0.9439], ["O", 0.4005, 0.3874, 0.6545], ["O", 0.7169, 0.821, 0.6893], ["O", 0.0751, 0.2357, 0.882], ["O", 0.1582, 0.1565, 0.9204], ["O", 0.2503, 0.1496, 0.6769], ["O", 0.0282, 0.0234, 0.9638], ["O", 0.4945, 0.1529, 0.6468]]}, "definitions": "The barrier for holes is the channel's valence edge less the insulator's, and that for electrons is the insulator's conduction edge less the channel's. By our own rule, the glass's valence edge passes over one filled level for every 20 anions, which in oxides usually puts it 0.2 to 0.7 eV under the highest, and with nitrogen can put it further. Its conduction edge passes over up to as many empty levels that are spread over fewer than ten atoms.", "run_times": ["r²SCAN and HSE06 on the channel's crystal (4 atoms): 11 s on 16 vCPUs (Intel Xeon).", "melt, quench and vibrations of the glass with PET-MAD, 6 runs (117 atoms): 1,514 to 3,008 s each on 4 vCPUs (AMD EPYC, Intel Xeon).", "r²SCAN relaxation of the glass in the DFT code, 6 runs (117 atoms): 183 to 1,057 s each on 16 vCPUs (AMD EPYC).", "levels of the glass in the DFT code, once with HSE06 and twice with dielectric-dependent PBE0, 6 runs (117 atoms): 254 to 480 s each on 16 vCPUs (AMD EPYC).", "melt and quench of the insulator on the channel with PET-MAD, 10 runs (294 atoms): 775 to 1,729 s each on 16 vCPUs (AMD EPYC, Intel Xeon).", "r²SCAN relaxation of the stack in the DFT code, 10 runs (384 atoms): 437 to 1,149 s each on 16 vCPUs (AMD EPYC, Intel Xeon)."]}